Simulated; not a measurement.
{"formula": "Ti2Mn2IrPtAl2", "space_group": "P-4m2", "property": "altermagnetism and spin splitting", "method": {"name": "r²SCAN", "program": "dft", "known_error": "Its classing of a given order agreed with a second analysis for all 137 antiferromagnets in our tests, so it is as sure as the calculated order and structure."}, "notes": ["The values leave out spin–orbit coupling.", "The remaining notes are on the crystal's structure and ground state.", "r²SCAN can give a metal moments that are too large, or that the real one lacks, and can choose the wrong order."], "values": {"is_altermagnet": false, "largest_spin_moment_within_a_sphere_μB": 3.61}, "structure": {"cell": {"a": 4.293, "c": 6.101}, "sites": [["Ti", "2g", 0, 0.5, 0.2337], ["Mn", "1a", 0, 0, 0], ["Mn", "1c", 0.5, 0.5, 0.5], ["Ir", "1b", 0.5, 0.5, 0], ["Pt", "1d", 0, 0, 0.5], ["Al", "2g", 0, 0.5, 0.7594]], "relaxed_in": "r²SCAN", "starting_structure": "a calculated one from the Open Quantum Materials Database"}, "ground_state": {"method": "r²SCAN", "program": "dft", "energy_above_hull_meV_per_atom": 28, "magnetic_order": "antiferromagnetic"}, "notes_on_the_results": {"notes": ["In the calculated order, spins are opposed in all of the Mn2–Mn2 pairs at 4.29 Å and in none at 6.07 Å. An element's sites are numbered as they come in the structure. The real crystal's pattern can be another.", "It isn't an altermagnet, since a translation takes one spin's atoms to the other's, which makes the two spins' bands the same at every k-point. None of the orders that were searched is one."]}}